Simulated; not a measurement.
{"formula": "SrRh2InSn", "space_group": "P4/nmm", "property": "optical response and colour of a metal", "method": {"name": "r²SCAN", "program": "dft", "known_error": "In our tests on 21 metals, its reflectance near 633 nm missed the measured one by 4 percentage points in the median, but by 19 to 28 in copper, TiN and AuAl₂, and in an earlier test by 38 in VN."}, "notes": ["The spectrum is that of independent particles, without local fields or spin–orbit coupling. The free electrons' damping isn't calculated, but taken as 0.1 eV. The transitions between bands are smeared by 0.1 eV, and their lifetimes, which would smooth peaks and dips, are left out.", "A reflectance is a flat surface's at normal incidence, and the colour is that of its mirror reflection in daylight. They and ε are means over polarisations. The film is free-standing and has that mean ε, and the sunlight is AM1.5G. The sphere is far smaller than the wavelength, and a value for a range is a mean over photon energy.", "The lowest plasmon is taken as the first energy at which ε₁ rises through zero with an ε₂ under 2, or under 5 if that zero is sharp. The strongest peak of energy loss can lie far higher. Over 8 eV ε₁ often grazes zero, so the plasmon can be many eV wide, and another zero could have counted. Its energy hasn't been tested against measurement."], "values": {"unscreened_plasma_energy_of_free_electrons_eV": 4.02, "least_unscreened_plasma_energy_over_polarisations_eV": 3.75, "polarisation_of_plasmon_and_onset": "none, as they are those of the mean ε", "lowest_plasmon_eV": 12.37, "interband_onset_eV": null, "reflectance_percent": {"450 nm": 55, "550 nm": 53, "633 nm": 61, "650 nm": 62}, "permittivity_at_633_nm": {"ε1": -7.6, "ε2": 14}, "interband_ε2": {"0.5 eV": 62, "0.75 eV": 61, "1 eV": 32, "1.25 eV": 27, "1.5 eV": 21, "2 eV": 13, "3 eV": 7.6, "5 eV": 4.1}, "plasmonic_quality_−ε1/ε2_at_633_nm": 0.53, "colour_CIELAB": {"L*": 79, "a*": 4, "b*": 1, "C*": 4}, "sunlight_absorbed_by_an_opaque_piece_percent": 38, "daylight_through_a_10_nm_film_percent": 33, "width_of_hyperbolic_range_eV": 0.0, "absorption_of_a_small_sphere_in_water_um2_per_um3": {"400 to 700 nm": 25, "700 to 1350 nm": 5.4}, "mean_interband_ε2_from_800_to_2500_nm": 40}, "structure": {"origin_choice": 2, "cell": {"a": 4.493, "c": 10.98}, "sites": [["Sr", "2c", 0.25, 0.25, 0.2448], ["Rh", "2a", 0.75, 0.25, 0], ["Rh", "2c", 0.25, 0.25, 0.6373], ["In", "2b", 0.75, 0.25, 0.5], ["Sn", "2c", 0.25, 0.25, 0.8761]], "relaxed_in": "r²SCAN", "starting_structure": "a calculated one from the Open Quantum Materials Database"}, "ground_state": {"method": "r²SCAN", "program": "dft", "energy_above_hull_meV_per_atom": 0, "magnetic_order": "none"}, "notes_on_the_results": {"notes": ["The free electrons' plasma energy is 4.02 eV (4.1 across c and 3.8 along c). The mean ε₁ first rises through zero at 4.67 eV, but with an ε₂ of 4.3 that is too damped to count as a plasmon. With such a loss a zero counts only if its width is under a fifth of its energy, and this one's width is more than that energy. The lowest zero that is sharp, or has little loss, is the plasmon at 12.37 eV.", "Up to 8 eV, the mean ε₂ of the transitions between bands has a local peak of 71 at 0.6 eV. It is already over 1 at 0.3 eV, the lowest energy that is looked at, so no onset is given. A clear window, in which it stays under 1 just above the plasmon, is looked for only where the plasmon lies under 5 eV.", "Between 0.5 and 5 eV, a small sphere of it in water absorbs with its most prominent peak at 4.00 eV, where its cross-section for each volume is 73 μm² per μm³ and ε is −1.2 + 4.2i for the polarisation that absorbs most. The sphere's plasmon needs ε₁ near −3.5 and a small ε₂.", "From 4.13 eV to 4.71 eV, ε₁ is negative for one polarisation and positive for another, and that is the widest of several such stretches. But to count as hyperbolic it has to be larger in size than ε₂ in both, and no such range is 0.05 eV wide. Within that stretch it comes nearest at 4.23 eV, where ε is −0.41 + 4.1i across c and 0.50 + 5.2i along c.", "The remaining notes are on the crystal's structure and ground state.", "The crystal's relaxation began in space group P2_1/m with 10 atoms in the primitive cell, and ended within 0.03 Å of the higher symmetry of space group P4/nmm."]}, "run_times": {"this_property": ["r²SCAN single point with independent-particle optics (10 atoms, 256 k-points, 93 empty bands, k·p interpolation between the k-points): 31 min on 16 vCPUs (AMD EPYC)."]}}